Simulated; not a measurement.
{"series": "Responses to fields and strains: Fluorite oxides with 2 La on cation sites and 1 anion vacancy, in a cell of 32 formula units, as a (111) film at -2% strain", "what_changes": "the host", "about": "These values are gathered from the members' own records, and the series may have further members that aren't given here. A pair of members is compared in the methods that have both. The methods disagree on it if two put it in opposite orders, each by more than any stated margin, and it's otherwise too close to tell if one is within that margin. Signs are counted likewise. A percentage is null where the mean size is within the margin. Agreement between methods doesn't show that they're right.", "quantities": [{"quantity": "the polar phase's static permittivity normal to the film", "methods_and_checks": ["DFT, for one domain at 0 K, from structures that the learned potential PET-MAD proposed. Each functional has its own relaxations. Against measurements, the static permittivity of stress-free cells in r²SCAN+rVV10 had errors of −31 to +145% (8 values) in HfO2 and its alloys and −11 to +27% (6 values) in ZrO2 and its alloys."], "members": [{"member": "Hf0.5Zr0.5O2", "r²SCAN+rVV10": 28.0, "r²SCAN": 26.1, "PBEsol": 27.1, "LDA": 24.5}, {"member": "HfO2", "r²SCAN+rVV10": 23.7, "r²SCAN": 24.2, "PBEsol": 25.3, "LDA": 22.8}, {"member": "ZrO2", "r²SCAN+rVV10": 28.5, "r²SCAN": 28.7, "PBEsol": 29.8, "LDA": 29.4}], "agreement": {"margin": 0.3, "all methods": {"on_each_member's_sign": {"agree": 3, "disagree": 0}, "on_each_pair's_order": {"agree": 3, "disagree": 0}}, "r²SCAN against r²SCAN+rVV10": {"on_each_member's_sign": {"agree": 3, "disagree": 0}, "on_each_pair's_order": {"agree": 3, "disagree": 0}, "mean_difference": -0.4, "mean_absolute_difference_as_percent_of_the_mean_size": 3.2, "mean_absolute_difference_in_changes_between_members_as_percent_of_their_mean_size": 50.0}, "PBEsol against r²SCAN+rVV10": {"on_each_member's_sign": {"agree": 3, "disagree": 0}, "on_each_pair's_order": {"agree": 3, "disagree": 0}, "mean_difference": 0.667, "mean_absolute_difference_as_percent_of_the_mean_size": 4.7, "mean_absolute_difference_in_changes_between_members_as_percent_of_their_mean_size": 52.1}, "LDA against r²SCAN+rVV10": {"on_each_member's_sign": {"agree": 3, "disagree": 0}, "on_each_pair's_order": {"agree": 3, "disagree": 0}, "mean_difference": -1.17, "mean_absolute_difference_as_percent_of_the_mean_size": 6.6, "mean_absolute_difference_in_changes_between_members_as_percent_of_their_mean_size": 91.7}}}, {"quantity": "the polar phase's e33, in C/m²", "methods_and_checks": ["DFT, for one domain at 0 K, from structures that the learned potential PET-MAD proposed. Each functional has its own relaxations. Signs are for an axis along the polarisation, as counted from the fluorite structure. This quantity wasn't checked against measurements in HfO2 or ZrO2."], "members": [{"member": "Hf0.5Zr0.5O2", "r²SCAN+rVV10": -2.24, "r²SCAN": -1.49, "PBEsol": -1.65, "LDA": -2.21}, {"member": "HfO2", "r²SCAN+rVV10": -1.85, "r²SCAN": -1.4, "PBEsol": -1.76, "LDA": -1.94}, {"member": "ZrO2", "r²SCAN+rVV10": -2.04, "r²SCAN": -1.55, "PBEsol": -1.73, "LDA": -2.29}], "agreement": {"margin": 0.015, "all methods": {"on_each_member's_sign": {"agree": 3, "disagree": 0}, "on_each_pair's_order": {"agree": 0, "disagree": 3}}, "r²SCAN against r²SCAN+rVV10": {"on_each_member's_sign": {"agree": 3, "disagree": 0}, "on_each_pair's_order": {"agree": 2, "disagree": 1}, "mean_difference": 0.563, "mean_absolute_difference_as_percent_of_the_mean_size": 27.6, "mean_absolute_difference_in_changes_between_members_as_percent_of_their_mean_size": 76.9}, "PBEsol against r²SCAN+rVV10": {"on_each_member's_sign": {"agree": 3, "disagree": 0}, "on_each_pair's_order": {"agree": 0, "disagree": 3}, "mean_difference": 0.33, "mean_absolute_difference_as_percent_of_the_mean_size": 16.2, "mean_absolute_difference_in_changes_between_members_as_percent_of_their_mean_size": 128.2}, "LDA against r²SCAN+rVV10": {"on_each_member's_sign": {"agree": 3, "disagree": 0}, "on_each_pair's_order": {"agree": 2, "disagree": 1}, "mean_difference": -0.103, "mean_absolute_difference_as_percent_of_the_mean_size": 6.0, "mean_absolute_difference_in_changes_between_members_as_percent_of_their_mean_size": 71.8}}}, {"quantity": "the polar phase's d33 with its plane clamped, in pm/V", "methods_and_checks": ["DFT, for one domain at 0 K, from structures that the learned potential PET-MAD proposed. Each functional has its own relaxations. Signs are for an axis along the polarisation, as counted from the fluorite structure. This quantity wasn't checked against measurements in HfO2 or ZrO2."], "members": [{"member": "Hf0.5Zr0.5O2", "r²SCAN+rVV10": -15.5, "r²SCAN": -6.51, "PBEsol": -6.28, "LDA": -5.24}, {"member": "HfO2", "r²SCAN+rVV10": -6.81, "r²SCAN": -5.96, "PBEsol": -7.05, "LDA": -4.19}, {"member": "ZrO2", "r²SCAN+rVV10": -8.2, "r²SCAN": -6.74, "PBEsol": -6.22, "LDA": -6.96}], "agreement": {"margin": 0.05, "all methods": {"on_each_member's_sign": {"agree": 3, "disagree": 0}, "on_each_pair's_order": {"agree": 0, "disagree": 3}}, "r²SCAN against r²SCAN+rVV10": {"on_each_member's_sign": {"agree": 3, "disagree": 0}, "on_each_pair's_order": {"agree": 2, "disagree": 1}, "mean_difference": 3.77, "mean_absolute_difference_as_percent_of_the_mean_size": 37.0, "mean_absolute_difference_in_changes_between_members_as_percent_of_their_mean_size": 93.7}, "PBEsol against r²SCAN+rVV10": {"on_each_member's_sign": {"agree": 3, "disagree": 0}, "on_each_pair's_order": {"agree": 1, "disagree": 2}, "mean_difference": 3.65, "mean_absolute_difference_as_percent_of_the_mean_size": 37.5, "mean_absolute_difference_in_changes_between_members_as_percent_of_their_mean_size": 108.9}, "LDA against r²SCAN+rVV10": {"on_each_member's_sign": {"agree": 3, "disagree": 0}, "on_each_pair's_order": {"agree": 2, "disagree": 1}, "mean_difference": 4.71, "mean_absolute_difference_as_percent_of_the_mean_size": 46.3, "mean_absolute_difference_in_changes_between_members_as_percent_of_their_mean_size": 103.8}}}, {"quantity": "the tetragonal phase's static permittivity normal to the film, with its fourfold axis at about 55° to the film's normal", "methods_and_checks": ["DFT, for one domain at 0 K, from structures that the learned potential PET-MAD proposed. Each functional has its own relaxations. Against measurements, the static permittivity of stress-free cells in r²SCAN+rVV10 had errors of −31 to +145% (8 values) in HfO2 and its alloys and −11 to +27% (6 values) in ZrO2 and its alloys."], "members": [{"member": "Hf0.5Zr0.5O2", "note": "In every method the tetragonal cell has distorted with the cell's own period, and only 23 to 46% of the Hf and Zr that could have eight bonds keep them. That can halve its permittivity.", "r²SCAN+rVV10": 26.5, "r²SCAN": 30.3, "PBEsol": 27.7, "LDA": 27.2}, {"member": "HfO2", "note": "In every method the tetragonal cell has distorted with the cell's own period, and only 23 to 38% of the Hf and Zr that could have eight bonds keep them. That can halve its permittivity.", "r²SCAN+rVV10": 41.3, "r²SCAN": 32.8, "PBEsol": 44.1, "LDA": 41.8}, {"member": "ZrO2", "note": "In r²SCAN the tetragonal cell has distorted with the cell's own period, and only 76% of the Hf and Zr that could have eight bonds keep them. That can halve its permittivity. The other methods are in a less distorted form.", "r²SCAN+rVV10": 158.3, "r²SCAN": 63.5, "PBEsol": 209.6, "LDA": 102.0}], "agreement": {"margin": 0.6, "all methods": {"on_each_member's_sign": {"agree": 3, "disagree": 0}, "on_each_pair's_order": {"agree": 3, "disagree": 0}}, "r²SCAN against r²SCAN+rVV10": {"on_each_member's_sign": {"agree": 3, "disagree": 0}, "on_each_pair's_order": {"agree": 3, "disagree": 0}, "mean_difference": -33.2, "mean_absolute_difference_as_percent_of_the_mean_size": 47.4, "mean_absolute_difference_in_changes_between_members_as_percent_of_their_mean_size": 74.8}, "PBEsol against r²SCAN+rVV10": {"on_each_member's_sign": {"agree": 3, "disagree": 0}, "on_each_pair's_order": {"agree": 3, "disagree": 0}, "mean_difference": 18.4, "mean_absolute_difference_as_percent_of_the_mean_size": 24.5, "mean_absolute_difference_in_changes_between_members_as_percent_of_their_mean_size": 38.0}, "LDA against r²SCAN+rVV10": {"on_each_member's_sign": {"agree": 3, "disagree": 0}, "on_each_pair's_order": {"agree": 3, "disagree": 0}, "mean_difference": -18.4, "mean_absolute_difference_as_percent_of_the_mean_size": 25.4, "mean_absolute_difference_in_changes_between_members_as_percent_of_their_mean_size": 43.2}}}]}